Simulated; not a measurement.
{"formula": "La2Al2GeS8", "space_group": "Cmc2_1", "property": "refractive index and optical absorption", "method": {"name": "r²SCAN by independent particles, moved to HSE06's gap, without excitons, local fields, phonons or spin–orbit coupling", "program": "dft", "known_error": "In our tests on 54 crystals with direct gaps over 1.2 eV, it missed the refractive index measured below the gap by 3% on average, while Abbe numbers were about a quarter too high, and absorption near the edge was often only half the measured."}, "notes": ["r²SCAN misplaces the f levels of La, so the transitions from or to them are unreliable.", "The onsets share the error of HSE06's gap. In our tests on 150 semiconductors to which it gave 1 to 4 eV, HSE06 missed the measured gap by 0.3 eV on average, and was up to about 1 eV too narrow in ionic ones.", "Coordinates of k are in the reciprocal axes of the conventional cell.", "The remaining notes are on the crystal's structure and ground state.", "The gap in r²SCAN is typically 20 to 30% too narrow, by our tests."], "values": {"refractive_index_at_long_wavelengths": 2.39, "electronic_permittivity": 5.71, "refractive_index_at_589_nm": 2.51, "refractive_index_at_589_nm_by_polarisation": {"along a": 2.5, "along b": 2.55, "along c": 2.47}, "birefringence_at_long_wavelengths": 0.063, "birefringence_at_589_nm": 0.075, "abbe_number": 16, "onset_of_direct_absorption_at_1_per_μm_eV": 3.32, "onset_above_band_gap_eV": 0.51, "onset_of_direct_absorption_at_10_per_μm_eV": 4.01, "direct_absorption_at_589_nm_per_μm": 0, "efficiency_of_an_ideal_solar_cell_0.5_μm_thick_by_direct_absorption_percent": 2.1}, "structure": {"cell": {"a": 17.71, "b": 5.822, "c": 11.518}, "sites": [["La", "8b", 0.1381, 0.0388, 0], ["Al", "8b", 0.1937, 0.4937, 0.2923], ["Ge", "4a", 0, 0.4215, 0.726], ["S", "4a", 0, 0.2035, 0.5706], ["S", "4a", 0, 0.2334, 0.8921], ["S", "8b", 0.0919, 0.3101, 0.2235], ["S", "8b", 0.1902, 0.1327, 0.7423], ["S", "8b", 0.1916, 0.4642, 0.4835]], "relaxed_in": "r²SCAN", "starting_structure": "a guess, made by putting other elements into another crystal's structure, and relaxing or resizing it with learned potentials"}, "ground_state": {"method": "r²SCAN", "program": "dft", "energy_above_hull_meV_per_atom": 0, "magnetic_order": "none"}, "notes_on_the_results": {"notes": ["Every transition is moved up by 0.72 eV, which makes the least direct gap 3.00 eV, as in HSE06. The band gap in HSE06 is 2.81 eV, and without phonons nothing is absorbed between the two.", "The transition across r²SCAN's least direct gap, at a point near k = (0, 0.49, 0), is forbidden or nearly so: its Kane energy 2|p|²/m is under 0.01 eV. The first transition at that point whose mean Kane energy is 1 eV or more lies 1.44 eV higher.", "Direct absorption that is under 1 per μm, but can still matter in a thick piece, begins at the least direct gap of 3.00 eV.", "Some polarisation reaches 1 per μm at 3.30 eV, and at 3.68 eV all of them do, a spread of 0.38 eV. By axis, it is first reached at 3.68 eV along a, 3.30 eV along b and 3.41 eV along c.", "Up to 10 eV, the mean ε₂, smoothed, has a peak of 9.0 at 6.5 eV.", "Sunlight (AM1.5G) offers 3.0 mA/cm² above the band gap of 2.81 eV, of which a film 500 nm thick on a mirror, with no reflection at its front, absorbs 0.9 by direct transitions. With only the radiative loss of a perfect absorber with that gap, a film's efficiency would be 2.1%."]}, "run_times": {"this_property": ["HSE06 single point with band energies (26 atoms, 24 k-points, bands at 4 k-points): 53 s on 32 vCPUs (AMD EPYC).", "r²SCAN single point with independent-particle optics, 2 runs (26 atoms, 45 k-points): 71 s (1 k-point for the optics, 92 empty bands) and 27 min (158 empty bands) on 4 vCPUs (AMD EPYC).", "Together these used 2.4 vCPU-hours."]}}